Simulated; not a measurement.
{"formula": "Ca2MgPt2In3", "space_group": "Cm", "property": "Bader charges", "method": {"name": "r²SCAN, with Bader's analysis of the density", "program": "our DFT code", "known_error": "In our tests on over 100 crystals, our DFT code's and VASP's mean charges of an element differed by 0.01 e in the median, and by about 0.3 e at most, in perchlorates, where our DFT code's match a calculation with all the electrons."}, "notes": ["Sites are numbered by element in the order of the structure's list, and are given only where an element's atoms differ by 0.05 e or more.", "A Bader charge is not an oxidation state: in a salt it's usually smaller, and in an alloy it also counts how the atoms share the space.", "Our own script averages the atoms' charges, and gives any maximum of the density on a bond between two like atoms of a non-metal or metalloid to those atoms.", "Electrons between the atoms, as in an electride, count as an atom's unless the density has a maximum there.", "The values leave out spin–orbit coupling."], "structure": {"cell": {"a": 10.361, "b": 4.353, "c": 8.013, "beta": 90.28}, "sites": [["Ca", "2a", 0, 0, 0], ["Ca", "2a", 0.1272, 0, 0.4989], ["Mg", "2a", 0.4061, 0, 0.3039], ["Pt", "2a", 0.2865, 0, 0.9976], ["Pt", "2a", 0.843, 0, 0.4976], ["In", "2a", 0.4196, 0, 0.6931], ["In", "2a", 0.7095, 0, 0.1986], ["In", "2a", 0.711, 0, 0.8024]], "relaxed_in": "r²SCAN", "starting_structure": "a calculated one from the Open Quantum Materials Database"}, "values": {"mean_charges_e": {"Ca": 1.39, "Mg": 1.45, "Pt": -1.95, "In": -0.11}, "charges_of_unlike_sites_e": {"Pt1": -1.84, "Pt2": -2.07, "In1": 0.0, "In2": -0.4, "In3": 0.08}, "mean_basin_volumes_Å3": {"Ca": 14.5, "Mg": 8.0, "Pt": 31.9, "In": 26.6}}, "ground_state": {"method": "r²SCAN", "program": "our DFT code", "energy_above_hull_meV_per_atom": 3, "magnetic_order": "none"}, "run_times": {"this_property": ["Our DFT code, r²SCAN single point with Bader charges (8 atoms, 540 k-points): 20 s on 16 vCPUs (AMD EPYC)."]}}